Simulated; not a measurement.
{"formula": "RbTl2IF2", "space_group": "P2_1/m", "property": "spin–orbit splittings at the band edges", "method": {"name": "r²SCAN with spin–orbit coupling", "program": "dft", "known_error": "In our tests on 11 semiconductors with no atom heavier than tellurium, r²SCAN's split-off energies were typically 5% under the measured ones (in Carrier and Wei, arXiv:cond-mat/0403409), while its gaps are usually too narrow, and its spin splittings have had only one test against measurement (Sakano et al., arXiv:1205.3005)."}, "notes": ["The bands, and so the gap, were made self-consistent with spin–orbit coupling, with no atom moved.", "The crystal has an inversion, which with time reversal keeps every level twofold, so no band's spins are split.", "Coordinates of k are in the reciprocal axes of the conventional cell.", "The remaining notes are on the crystal's structure and ground state.", "Without spin–orbit coupling, the gap in r²SCAN+rVV10 of a halide of Tl or Pb is typically about 10% too narrow.", "With spin–orbit coupling a gap in r²SCAN+rVV10 is usually too narrow, so it needn't be nearer the real one than the gap without."], "values": {"r²SCAN_gap_without_the_coupling_eV": 3.24, "r²SCAN_gap_with_the_coupling_eV": 2.96, "valence_top_at": "zone-boundary point k = (0.5, 0, −0.5)", "conduction_bottom_at": "near k = (0.02, 0.22, −0.4)", "valence_spin_splitting_meV": 0, "valence_spin_splitting_coefficient_α_eV_Å": 0, "conduction_spin_splitting_meV": 0, "conduction_spin_splitting_coefficient_α_eV_Å": 0}, "structure": {"cell": {"a": 7.343, "b": 6.405, "c": 7.427, "beta": 103.61}, "sites": [["Rb", "2e", 0.1499, 0.25, 0.4571], ["Tl", "2e", 0.0925, 0.25, 0.9623], ["Tl", "2e", 0.5972, 0.25, 0.1791], ["I", "2e", 0.6574, 0.25, 0.7011], ["F", "4f", 0.1437, 0.5099, 0.7453]], "relaxed_in": "r²SCAN+rVV10", "starting_structure": "a calculated one from the Alexandria database"}, "ground_state": {"method": "r²SCAN+rVV10", "program": "dft", "energy_above_hull_meV_per_atom": 4, "magnetic_order": "none"}, "notes_on_the_results": {"notes": ["Without the coupling, neither edge is a threefold level that lies clear of the other bands, so no split-off energy is given."]}, "run_times": {"this_property": ["r²SCAN single point, 2 runs (12 atoms): 10 s (24 k-points) and 21 s (120 k-points) on 4 vCPUs (Intel Xeon).", "r²SCAN single point with band energies (12 atoms, 24 k-points, bands at 95 k-points): 15 s on 16 vCPUs (Intel Xeon).", "r²SCAN single point with band energies, 2 runs (12 atoms, 24 k-points): 12 s (bands at 12 k-points) and 24 s (bands at 37 k-points) on 4 vCPUs (Intel Xeon).", "r²SCAN+SOC single point with band energies (12 atoms, 24 k-points, with a search for the band edges over many further k-points): 26 s on 16 vCPUs (Intel Xeon).", "Together these used 15 vCPU-minutes."]}}